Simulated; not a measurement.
{"material": "amorphous Ca₂Sc₂O₅ on GaN", "family": "amorphous insulators on GaN and silicon carbide", "design": {"channel": "GaN", "host": "Ca", "guest": "Sc", "share": 0.5, "nitrogen": 0}, "what": "one periodic stack of amorphous Ca₂Sc₂O₅ and GaN(0001), with two interfaces", "formula": "Ca26Ga120Sc26H18N120O74", "method": "Quenched from the melt with the learned potential PET-MAD, and partly relaxed in r²SCAN with the channel's inner planes held. The barriers use this stack's line-up, HSE06 edges for the channel, and dielectric-dependent PBE0 edges for the vibrating glass. The channel is two mirrored halves, whose backs are capped with hydrogen and face each other across a gap.", "check_against_measurements": {"summary": "Barriers for holes were compared with 18 photoemission values from three groups, mostly of simple oxides on GaN. A change of insulator within one group's values was 0.63 eV off, against 1.03 eV for predicting no change, but among the metal oxides alone it was hardly better than predicting no change. Barriers for electrons failed the same check (1.6 eV off, no better than no change), and oxynitrides, the interface's own dipole and the other properties are unchecked.", "properties": {"barrier for holes": {"bar": "missed, with an error in a change of 0.63 eV, where 0.5 was allowed and predicting no change gives 1.03", "least_change_taken_as_resolved": "0.65 eV"}}, "failed": {"barrier for electrons": "an error in a change of 1.63 eV, against a bar of 0.50 and 1.60 for predicting no change"}}, "known_limit": "Against 12 measured cases on GaN and SiC, ten of this method's conduction edges were within about 0.8 eV, as often high as low. MgO's was about 3 eV too low, and that of an oxide of Al and Ti 1.5 eV too high. So a change in the barrier for electrons between insulators was no better than predicting none.", "caveats": ["By our own rule, a cell is partly crystallised if its cations' strongest Bragg peak is over half a perfect crystal's. Glassy ones have 0.15 to 0.4 of it, and some lie between.", "The hybrid's gaps of these glasses can miss those of real films by about 2 eV either way. Silica's is 9.9 eV against a measured 8.9 (Afanas'ev and Stesmans, 2000), and MgO's barriers on GaN are 2.3 eV for holes and 0.1 for electrons, against a measured 1.2 and 2.8 (Supardan and colleagues, 2019)."], "quench_ps": 13.8, "partly_crystallised": false, "strongest_bragg_peak_of_the_cations": 0.246, "barriers_ev": {"electrons": 1.741, "holes": 0.755}, "r2scan_gap_at_one_k_point_ev": 1.568, "largest_force_left_ev_angstrom": 0.062, "structure_from_learned_potential": {"lattice_angstrom": [[9.567, 5.524, 0.0], [-9.567, 5.524, 0.0], [0.0, 0.0, 53.694]], "sites_fractional": [["Ga", 0.0012, 0.5009, 0.523], ["Ga", 0.1696, 0.8347, 0.5216], ["Ga", 0.0021, 0.0026, 0.5221], ["Ga", 0.1685, 0.3348, 0.5237], ["Ga", 0.3355, 0.666, 0.5236], ["Ga", 0.3351, 0.1688, 0.5223], ["Ga", 0.5014, 0.5009, 0.5236], ["Ga", 0.6704, 0.8349, 0.5229], ["Ga", 0.505, 0.0031, 0.5226], ["Ga", 0.6689, 0.3353, 0.5225], ["Ga", 0.8334, 0.6663, 0.5215], ["Ga", 0.8362, 0.1686, 0.5231], ["N", 0.1687, 0.6667, 0.5108], ["N", 0.337, 0.0024, 0.5107], ["N", 0.1681, 0.1686, 0.5106], ["N", 0.3349, 0.4993, 0.5112], ["N", 0.5026, 0.8341, 0.5112], ["N", 0.5022, 0.3354, 0.5107], ["N", 0.6669, 0.667, 0.5107], ["N", 0.8352, 0.0019, 0.5107], ["N", 0.671, 0.1699, 0.5106], ["N", 0.8354, 0.501, 0.5104], ["N", 0.0009, 0.8346, 0.5105], ["N", 0.0025, 0.3347, 0.511], ["Ga", 0.167, 0.6662, 0.4744], ["Ga", 0.3342, 0.0006, 0.4742], ["Ga", 0.1669, 0.1673, 0.4743], ["Ga", 0.3335, 0.4997, 0.4747], ["Ga", 0.5002, 0.8332, 0.4746], ["Ga", 0.5005, 0.334, 0.4744], ["Ga", 0.6662, 0.6665, 0.4743], ["Ga", 0.8333, 0.0003, 0.4743], ["Ga", 0.6674, 0.1672, 0.4743], ["Ga", 0.8337, 0.4998, 0.4741], ["Ga", 0.0001, 0.8336, 0.4741], ["Ga", 0.0005, 0.3334, 0.4746], ["N", 0.0, 0.5, 0.4623], ["N", 0.1667, 0.8333, 0.4623], ["N", 0.0, 0.0, 0.4623], ["N", 0.1667, 0.3333, 0.4623], ["N", 0.3333, 0.6667, 0.4623], ["N", 0.3333, 0.1667, 0.4623], ["N", 0.5, 0.5, 0.4623], ["N", 0.6667, 0.8333, 0.4623], ["N", 0.5, 0.0, 0.4623], ["N", 0.6667, 0.3333, 0.4623], ["N", 0.8333, 0.6667, 0.4623], ["N", 0.8333, 0.1667, 0.4623], ["Ga", 0.0, 0.5, 0.4258], ["Ga", 0.1667, 0.8333, 0.4258], ["Ga", 0.0, 0.0, 0.4258], ["Ga", 0.1667, 0.3333, 0.4258], ["Ga", 0.3333, 0.6667, 0.4258], ["Ga", 0.3333, 0.1667, 0.4258], ["Ga", 0.5, 0.5, 0.4258], ["Ga", 0.6667, 0.8333, 0.4258], ["Ga", 0.5, 0.0, 0.4258], ["Ga", 0.6667, 0.3333, 0.4258], ["Ga", 0.8333, 0.6667, 0.4258], ["Ga", 0.8333, 0.1667, 0.4258], ["N", 0.1667, 0.6667, 0.4139], ["N", 0.3333, 1.0, 0.4139], ["N", 0.1667, 0.1667, 0.4139], ["N", 0.3333, 0.5, 0.4139], ["N", 0.5, 0.8333, 0.4139], ["N", 0.5, 0.3333, 0.4139], ["N", 0.6667, 0.6667, 0.4139], ["N", 0.8333, 1.0, 0.4139], ["N", 0.6667, 0.1667, 0.4139], ["N", 0.8333, 0.5, 0.4139], ["N", 0.0, 0.8333, 0.4139], ["N", 1.0, 0.3333, 0.4139], ["Ga", 0.1667, 0.6667, 0.3774], ["Ga", 0.3333, 1.0, 0.3774], ["Ga", 0.1667, 0.1667, 0.3774], ["Ga", 0.3333, 0.5, 0.3774], ["Ga", 0.5, 0.8333, 0.3774], ["Ga", 0.5, 0.3333, 0.3774], ["Ga", 0.6667, 0.6667, 0.3774], ["Ga", 0.8333, 1.0, 0.3774], ["Ga", 0.6667, 0.1667, 0.3774], ["Ga", 0.8333, 0.5, 0.3774], ["Ga", 0.0, 0.8333, 0.3774], ["Ga", 1.0, 0.3333, 0.3774], ["N", 0.0, 0.5, 0.3655], ["N", 0.1667, 0.8333, 0.3655], ["N", 0.0, 0.0, 0.3655], ["N", 0.1667, 0.3333, 0.3655], ["N", 0.3333, 0.6667, 0.3655], ["N", 0.3333, 0.1667, 0.3655], ["N", 0.5, 0.5, 0.3655], ["N", 0.6667, 0.8333, 0.3655], ["N", 0.5, 0.0, 0.3655], ["N", 0.6667, 0.3333, 0.3655], ["N", 0.8333, 0.6667, 0.3655], ["N", 0.8333, 0.1667, 0.3655], ["Ga", 0.0, 0.5, 0.3291], ["Ga", 0.1667, 0.8333, 0.3291], ["Ga", 0.0, 0.0, 0.3291], ["Ga", 0.1667, 0.3333, 0.3291], ["Ga", 0.3333, 0.6667, 0.3291], ["Ga", 0.3333, 0.1667, 0.3291], ["Ga", 0.5, 0.5, 0.3291], ["Ga", 0.6667, 0.8333, 0.3291], ["Ga", 0.5, 0.0, 0.3291], ["Ga", 0.6667, 0.3333, 0.3291], ["Ga", 0.8333, 0.6667, 0.3291], ["Ga", 0.8333, 0.1667, 0.3291], ["N", 0.1667, 0.6667, 0.3171], ["N", 0.3333, 1.0, 0.3171], ["N", 0.1667, 0.1667, 0.3171], ["N", 0.3333, 0.5, 0.3171], ["N", 0.5, 0.8333, 0.3171], ["N", 0.5, 0.3333, 0.3171], ["N", 0.6667, 0.6667, 0.3171], ["N", 0.8333, 1.0, 0.3171], ["N", 0.6667, 0.1667, 0.3171], ["N", 0.8333, 0.5, 0.3171], ["N", 0.0, 0.8333, 0.3171], ["N", 1.0, 0.3333, 0.3171], ["H", 0.3333, 1.0, 0.2981], ["H", 0.1667, 0.1667, 0.2981], ["H", 0.3333, 0.5, 0.2981], ["H", 0.5, 0.8333, 0.2981], ["H", 0.6667, 0.6667, 0.2981], ["H", 0.6667, 0.1667, 0.2981], ["H", 0.8333, 0.5, 0.2981], ["H", 0.0, 0.8333, 0.2981], ["H", 1.0, 0.3333, 0.2981], ["Ga", 0.999, 0.4997, 0.9982], ["Ga", 0.1667, 0.8339, 0.0011], ["Ga", 0.9832, 0.9774, 0.0012], ["Ga", 0.1594, 0.3249, 0.9998], ["Ga", 0.3274, 0.6688, 0.9985], ["Ga", 0.3297, 0.1632, 0.9997], ["Ga", 0.5035, 0.5006, 0.0044], ["Ga", 0.6681, 0.8382, 0.9975], ["Ga", 0.5076, 0.0056, 0.9998], ["Ga", 0.6672, 0.3568, 0.001], ["Ga", 0.8393, 0.6803, 0.9997], ["Ga", 0.8327, 0.1755, 0.9988], ["N", 0.1636, 0.6649, 0.0117], ["N", 0.3377, 0.001, 0.0116], ["N", 0.1576, 0.155, 0.0109], ["N", 0.3317, 0.499, 0.01], ["N", 0.4996, 0.8336, 0.0111], ["N", 0.4908, 0.3301, 0.0134], ["N", 0.6661, 0.6717, 0.0115], ["N", 0.8296, 0.0044, 0.0109], ["N", 0.6678, 0.1806, 0.0109], ["N", 0.8415, 0.5123, 0.0122], ["N", 0.0062, 0.8319, 0.0152], ["N", 0.9997, 0.3354, 0.012], ["Ga", 0.1656, 0.666, 0.048], ["Ga", 0.334, 0.9999, 0.0481], ["Ga", 0.1655, 0.1646, 0.0478], ["Ga", 0.332, 0.5002, 0.0481], ["Ga", 0.5, 0.8331, 0.0476], ["Ga", 0.4988, 0.3316, 0.0495], ["Ga", 0.6683, 0.669, 0.0486], ["Ga", 0.8326, 0.001, 0.0479], ["Ga", 0.667, 0.1685, 0.0478], ["Ga", 0.836, 0.5025, 0.0483], ["Ga", 0.0011, 0.8331, 0.05], ["Ga", 0.9994, 0.3338, 0.0481], ["N", 0.0, 0.5, 0.0603], ["N", 0.1667, 0.8333, 0.0603], ["N", 0.0, 0.0, 0.0603], ["N", 0.1667, 0.3333, 0.0603], ["N", 0.3333, 0.6667, 0.0603], ["N", 0.3333, 0.1667, 0.0603], ["N", 0.5, 0.5, 0.0603], ["N", 0.6667, 0.8333, 0.0603], ["N", 0.5, 0.0, 0.0603], ["N", 0.6667, 0.3333, 0.0603], ["N", 0.8333, 0.6667, 0.0603], ["N", 0.8333, 0.1667, 0.0603], ["Ga", 0.0, 0.5, 0.0967], ["Ga", 0.1667, 0.8333, 0.0967], ["Ga", 0.0, 0.0, 0.0967], ["Ga", 0.1667, 0.3333, 0.0967], ["Ga", 0.3333, 0.6667, 0.0967], ["Ga", 0.3333, 0.1667, 0.0967], ["Ga", 0.5, 0.5, 0.0967], ["Ga", 0.6667, 0.8333, 0.0967], ["Ga", 0.5, 0.0, 0.0967], ["Ga", 0.6667, 0.3333, 0.0967], ["Ga", 0.8333, 0.6667, 0.0967], ["Ga", 0.8333, 0.1667, 0.0967], ["N", 0.1667, 0.6667, 0.1087], ["N", 0.3333, 1.0, 0.1087], ["N", 0.1667, 0.1667, 0.1087], ["N", 0.3333, 0.5, 0.1087], ["N", 0.5, 0.8333, 0.1087], ["N", 0.5, 0.3333, 0.1087], ["N", 0.6667, 0.6667, 0.1087], ["N", 0.8333, 1.0, 0.1087], ["N", 0.6667, 0.1667, 0.1087], ["N", 0.8333, 0.5, 0.1087], ["N", 0.0, 0.8333, 0.1087], ["N", 1.0, 0.3333, 0.1087], ["Ga", 0.1667, 0.6667, 0.1451], ["Ga", 0.3333, 1.0, 0.1451], ["Ga", 0.1667, 0.1667, 0.1451], ["Ga", 0.3333, 0.5, 0.1451], ["Ga", 0.5, 0.8333, 0.1451], ["Ga", 0.5, 0.3333, 0.1451], ["Ga", 0.6667, 0.6667, 0.1451], ["Ga", 0.8333, 1.0, 0.1451], ["Ga", 0.6667, 0.1667, 0.1451], ["Ga", 0.8333, 0.5, 0.1451], ["Ga", 0.0, 0.8333, 0.1451], ["Ga", 1.0, 0.3333, 0.1451], ["N", 0.0, 0.5, 0.157], ["N", 0.1667, 0.8333, 0.157], ["N", 0.0, 0.0, 0.157], ["N", 0.1667, 0.3333, 0.157], ["N", 0.3333, 0.6667, 0.157], ["N", 0.3333, 0.1667, 0.157], ["N", 0.5, 0.5, 0.157], ["N", 0.6667, 0.8333, 0.157], ["N", 0.5, 0.0, 0.157], ["N", 0.6667, 0.3333, 0.157], ["N", 0.8333, 0.6667, 0.157], ["N", 0.8333, 0.1667, 0.157], ["Ga", 0.0, 0.5, 0.1935], ["Ga", 0.1667, 0.8333, 0.1935], ["Ga", 0.0, 0.0, 0.1935], ["Ga", 0.1667, 0.3333, 0.1935], ["Ga", 0.3333, 0.6667, 0.1935], ["Ga", 0.3333, 0.1667, 0.1935], ["Ga", 0.5, 0.5, 0.1935], ["Ga", 0.6667, 0.8333, 0.1935], ["Ga", 0.5, 0.0, 0.1935], ["Ga", 0.6667, 0.3333, 0.1935], ["Ga", 0.8333, 0.6667, 0.1935], ["Ga", 0.8333, 0.1667, 0.1935], ["N", 0.1667, 0.6667, 0.2054], ["N", 0.3333, 1.0, 0.2054], ["N", 0.1667, 0.1667, 0.2054], ["N", 0.3333, 0.5, 0.2054], ["N", 0.5, 0.8333, 0.2054], ["N", 0.5, 0.3333, 0.2054], ["N", 0.6667, 0.6667, 0.2054], ["N", 0.8333, 1.0, 0.2054], ["N", 0.6667, 0.1667, 0.2054], ["N", 0.8333, 0.5, 0.2054], ["N", 0.0, 0.8333, 0.2054], ["N", 1.0, 0.3333, 0.2054], ["H", 0.3333, 1.0, 0.2244], ["H", 0.1667, 0.1667, 0.2244], ["H", 0.3333, 0.5, 0.2244], ["H", 0.5, 0.8333, 0.2244], ["H", 0.6667, 0.6667, 0.2244], ["H", 0.6667, 0.1667, 0.2244], ["H", 0.8333, 0.5, 0.2244], ["H", 0.0, 0.8333, 0.2244], ["H", 1.0, 0.3333, 0.2244], ["Ca", 0.3111, 0.3179, 0.9417], ["Ca", 0.7016, 0.6211, 0.9426], ["O", 0.0368, 0.2068, 0.8035], ["O", 0.6599, 0.4973, 0.6013], ["O", 0.4733, 0.5614, 0.9342], ["O", 0.006, 0.1708, 0.5991], ["O", 0.9373, 0.2304, 0.867], ["O", 0.7975, 0.7068, 0.6462], ["Sc", 0.6931, 0.0349, 0.9401], ["O", 0.0864, 0.0884, 0.8636], ["Ca", 0.8341, 0.5429, 0.8946], ["Ca", 0.7434, 0.354, 0.9454], ["O", 0.0481, 0.35, 0.7573], ["Sc", 0.0154, 0.3264, 0.9431], ["O", 0.0731, 0.1241, 0.7335], ["O", 0.4021, 0.1089, 0.6452], ["Sc", 0.5792, 0.583, 0.6347], ["O", 0.8969, 0.1432, 0.9191], ["O", 0.5129, 0.5046, 0.5583], ["O", 0.5193, 0.0096, 0.9648], ["Sc", 0.9726, 0.8465, 0.6272], ["Ca", 0.543, 0.2415, 0.891], ["O", 0.9386, 0.427, 0.9126], ["O", 0.6195, 0.4592, 0.6679], ["O", 0.6897, 0.0189, 0.6007], ["O", 0.1372, 0.4876, 0.6034], ["O", 0.747, 0.3387, 0.8706], ["Sc", 0.1348, 0.7323, 0.6804], ["O", 0.3818, 0.4373, 0.6478], ["O", 0.8826, 0.8267, 0.9747], ["O", 0.8365, 0.3452, 0.598], ["Ca", 0.3322, 0.4987, 0.5859], ["O", 0.3553, 0.8493, 0.6059], ["O", 0.2009, 0.8963, 0.7017], ["O", 0.27, 0.8939, 0.92], ["O", 0.9821, 0.4781, 0.9638], ["Sc", 0.1667, 0.1693, 0.5785], ["Ca", 0.3679, 0.5321, 0.896], ["O", 0.8394, 0.1667, 0.558], ["O", 0.0061, 0.0041, 0.5572], ["Sc", 0.912, 0.3942, 0.6853], ["Sc", 0.0027, 0.8315, 0.5742], ["O", 0.5299, 0.1913, 0.5978], ["O", 0.1759, 0.1149, 0.9154], ["O", 0.3023, 0.676, 0.9645], ["O", 0.1171, 0.5475, 0.6702], ["Sc", 0.7894, 0.6297, 0.6814], ["O", 0.8007, 0.0861, 0.7499], ["O", 0.2855, 0.1892, 0.6844], ["Ca", 0.5529, 0.9038, 0.6365], ["O", 0.1607, 0.3275, 0.5585], ["O", 0.337, 0.6609, 0.5575], ["O", 0.6684, 0.4622, 0.9728], ["Ca", 0.1742, 0.673, 0.5798], ["O", 0.9325, 0.5948, 0.6927], ["Sc", 0.4223, 0.3888, 0.6816], ["Sc", 0.8403, 0.0063, 0.581], ["O", 0.0614, 0.4306, 0.8315], ["Sc", 0.4004, 0.8782, 0.8961], ["Ca", 0.2477, 0.191, 0.6382], ["Ca", 0.1522, 0.3386, 0.7171], ["O", 0.729, 0.0205, 0.6642], ["O", 0.1711, 0.3764, 0.9169], ["Ca", 0.1866, 0.9842, 0.8845], ["O", 0.7665, 0.2734, 0.711], ["O", 0.8488, 0.8383, 0.5968], ["O", 0.5448, 0.8683, 0.9179], ["Ca", 0.3437, 0.0091, 0.5786], ["Sc", 0.8332, 0.5012, 0.5789], ["O", 0.0892, 0.7844, 0.6471], ["Sc", 0.7795, 0.872, 0.6633], ["Sc", 0.6729, 0.6684, 0.5788], ["O", 0.4004, 0.0276, 0.8757], ["O", 0.1637, 0.8552, 0.9668], ["Sc", 0.0838, 0.1994, 0.8947], ["O", 0.9305, 0.7198, 0.922], ["O", 0.8232, 0.1895, 0.9643], ["Ca", 0.3409, 0.6074, 0.6677], ["Ca", 0.8217, 0.2939, 0.8348], ["O", 0.9909, 0.4938, 0.5575], ["Sc", 0.9822, 0.1408, 0.7626], ["Ca", 0.0294, 0.9216, 0.9417], ["Ca", 0.0771, 0.0041, 0.7003], ["O", 0.688, 0.8361, 0.5576], ["O", 0.358, 0.4922, 0.7008], ["Ca", 0.3962, 0.0573, 0.686], ["O", 0.3333, 0.1791, 0.5567], ["O", 0.2861, 0.6773, 0.8881], ["Ca", 0.0086, 0.5353, 0.6311], ["O", 0.8372, 0.3463, 0.6512], ["O", 0.8339, 0.664, 0.5566], ["Sc", 0.8233, 0.2442, 0.895], ["O", 0.1498, 0.981, 0.6032], ["O", 0.1651, 0.8391, 0.5559], ["O", 0.5727, 0.7306, 0.6548], ["O", 0.6712, 0.3404, 0.5572], ["Ca", 0.7972, 0.0891, 0.7069], ["O", 0.6526, 0.8464, 0.963], ["O", 0.3525, 0.8424, 0.6626], ["O", 0.1413, 0.3013, 0.9662], ["Sc", 0.6758, 0.1719, 0.5792], ["Ca", 0.9194, 0.1873, 0.6451], ["Sc", 0.0375, 0.3846, 0.7946], ["Ca", 0.1076, 0.486, 0.8714], ["Sc", 0.4726, 0.729, 0.9456], ["O", 0.646, 0.436, 0.9159], ["Ca", 0.509, 0.8347, 0.5784], ["O", 0.5209, 0.0162, 0.5567], ["O", 0.8313, 0.8213, 0.6945], ["Sc", 0.3463, 0.9971, 0.9517], ["Sc", 0.5003, 0.3336, 0.5791], ["Sc", 0.2847, 0.9115, 0.6339], ["Sc", 0.0862, 0.2363, 0.8417], ["Ca", 0.807, 0.2863, 0.7521], ["O", 0.9819, 0.6733, 0.5987], ["O", 0.5359, 0.669, 0.6036], ["O", 0.9874, 0.2567, 0.6871], ["O", 0.3457, 0.1653, 0.9652], ["Ca", 0.1081, 0.6691, 0.9386], ["O", 0.6502, 0.1618, 0.9179], ["O", 0.2268, 0.3691, 0.8677], ["O", 0.8446, 0.3377, 0.7942], ["Ca", 0.6309, 0.3021, 0.6347], ["O", 0.9833, 0.0034, 0.6485], ["O", 0.329, 0.2999, 0.5995], ["Sc", 0.003, 0.3385, 0.5805]]}, "structure_after_r2scan": {"lattice_angstrom": [[9.567, 5.524, 0.0], [-9.567, 5.524, 0.0], [0.0, 0.0, 53.694]], "sites_fractional": [["Ga", 0.9996, 0.4989, 0.5229], ["Ga", 0.1682, 0.8335, 0.5218], ["Ga", 0.0007, 0.0006, 0.5223], ["Ga", 0.1669, 0.3333, 0.5234], ["Ga", 0.3343, 0.6648, 0.5235], ["Ga", 0.3337, 0.1672, 0.5221], ["Ga", 0.5003, 0.4993, 0.5231], ["Ga", 0.6691, 0.8337, 0.5229], ["Ga", 0.5035, 0.0014, 0.5227], ["Ga", 0.6676, 0.3336, 0.5224], ["Ga", 0.8327, 0.665, 0.5215], ["Ga", 0.8348, 0.1668, 0.5232], ["N", 0.1673, 0.6655, 0.5109], ["N", 0.3357, 0.0009, 0.5107], ["N", 0.1666, 0.167, 0.5106], ["N", 0.3336, 0.4981, 0.511], ["N", 0.5016, 0.8329, 0.5111], ["N", 0.5011, 0.3337, 0.5106], ["N", 0.6664, 0.6662, 0.5106], ["N", 0.8344, 0.0007, 0.5108], ["N", 0.6697, 0.1681, 0.5106], ["N", 0.8341, 0.4996, 0.5104], ["N", 0.9999, 0.8335, 0.5105], ["N", 0.0009, 0.3331, 0.511], ["Ga", 0.1669, 0.6662, 0.4746], ["Ga", 0.3341, 0.0004, 0.4743], ["Ga", 0.1667, 0.1671, 0.4744], ["Ga", 0.3333, 0.4996, 0.4747], ["Ga", 0.5001, 0.8331, 0.4747], ["Ga", 0.5003, 0.3337, 0.4744], ["Ga", 0.6662, 0.6666, 0.4744], ["Ga", 0.8333, 0.0002, 0.4744], ["Ga", 0.6673, 0.1669, 0.4744], ["Ga", 0.8336, 0.4998, 0.4742], ["Ga", 1.0, 0.8335, 0.4742], ["Ga", 0.0002, 0.3332, 0.4746], ["N", 0.0, 0.5, 0.4623], ["N", 0.1667, 0.8333, 0.4623], ["N", 0.0, 0.0, 0.4623], ["N", 0.1667, 0.3333, 0.4623], ["N", 0.3333, 0.6667, 0.4623], ["N", 0.3333, 0.1667, 0.4623], ["N", 0.5, 0.5, 0.4623], ["N", 0.6667, 0.8333, 0.4623], ["N", 0.5, 0.0, 0.4623], ["N", 0.6667, 0.3333, 0.4623], ["N", 0.8333, 0.6667, 0.4623], ["N", 0.8333, 0.1667, 0.4623], ["Ga", 0.0, 0.5, 0.4258], ["Ga", 0.1667, 0.8333, 0.4258], ["Ga", 0.0, 0.0, 0.4258], ["Ga", 0.1667, 0.3333, 0.4258], ["Ga", 0.3333, 0.6667, 0.4258], ["Ga", 0.3333, 0.1667, 0.4258], ["Ga", 0.5, 0.5, 0.4258], ["Ga", 0.6667, 0.8333, 0.4258], ["Ga", 0.5, 0.0, 0.4258], ["Ga", 0.6667, 0.3333, 0.4258], ["Ga", 0.8333, 0.6667, 0.4258], ["Ga", 0.8333, 0.1667, 0.4258], ["N", 0.1667, 0.6667, 0.4139], ["N", 0.3333, 1.0, 0.4139], ["N", 0.1667, 0.1667, 0.4139], ["N", 0.3333, 0.5, 0.4139], ["N", 0.5, 0.8333, 0.4139], ["N", 0.5, 0.3333, 0.4139], ["N", 0.6667, 0.6667, 0.4139], ["N", 0.8333, 1.0, 0.4139], ["N", 0.6667, 0.1667, 0.4139], ["N", 0.8333, 0.5, 0.4139], ["N", 0.0, 0.8333, 0.4139], ["N", 1.0, 0.3333, 0.4139], ["Ga", 0.1667, 0.6667, 0.3774], ["Ga", 0.3333, 1.0, 0.3774], ["Ga", 0.1667, 0.1667, 0.3774], ["Ga", 0.3333, 0.5, 0.3774], ["Ga", 0.5, 0.8333, 0.3774], ["Ga", 0.5, 0.3333, 0.3774], ["Ga", 0.6667, 0.6667, 0.3774], ["Ga", 0.8333, 1.0, 0.3774], ["Ga", 0.6667, 0.1667, 0.3774], ["Ga", 0.8333, 0.5, 0.3774], ["Ga", 0.0, 0.8333, 0.3774], ["Ga", 1.0, 0.3333, 0.3774], ["N", 0.0, 0.5, 0.3655], ["N", 0.1667, 0.8333, 0.3655], ["N", 0.0, 0.0, 0.3655], ["N", 0.1667, 0.3333, 0.3655], ["N", 0.3333, 0.6667, 0.3655], ["N", 0.3333, 0.1667, 0.3655], ["N", 0.5, 0.5, 0.3655], ["N", 0.6667, 0.8333, 0.3655], ["N", 0.5, 0.0, 0.3655], ["N", 0.6667, 0.3333, 0.3655], ["N", 0.8333, 0.6667, 0.3655], ["N", 0.8333, 0.1667, 0.3655], ["Ga", 0.0, 0.5, 0.3291], ["Ga", 0.1667, 0.8333, 0.3291], ["Ga", 0.0, 0.0, 0.3291], ["Ga", 0.1667, 0.3333, 0.3291], ["Ga", 0.3333, 0.6667, 0.3291], ["Ga", 0.3333, 0.1667, 0.3291], ["Ga", 0.5, 0.5, 0.3291], ["Ga", 0.6667, 0.8333, 0.3291], ["Ga", 0.5, 0.0, 0.3291], ["Ga", 0.6667, 0.3333, 0.3291], ["Ga", 0.8333, 0.6667, 0.3291], ["Ga", 0.8333, 0.1667, 0.3291], ["N", 0.1667, 0.6667, 0.3171], ["N", 0.3333, 1.0, 0.3171], ["N", 0.1667, 0.1667, 0.3171], ["N", 0.3333, 0.5, 0.3171], ["N", 0.5, 0.8333, 0.3171], ["N", 0.5, 0.3333, 0.3171], ["N", 0.6667, 0.6667, 0.3171], ["N", 0.8333, 1.0, 0.3171], ["N", 0.6667, 0.1667, 0.3171], ["N", 0.8333, 0.5, 0.3171], ["N", 0.0, 0.8333, 0.3171], ["N", 1.0, 0.3333, 0.3171], ["H", 0.3333, 1.0, 0.2981], ["H", 0.1667, 0.1667, 0.2981], ["H", 0.3333, 0.5, 0.2981], ["H", 0.5, 0.8333, 0.2981], ["H", 0.6667, 0.6667, 0.2981], ["H", 0.6667, 0.1667, 0.2981], ["H", 0.8333, 0.5, 0.2981], ["H", 0.0, 0.8333, 0.2981], ["H", 1.0, 0.3333, 0.2981], ["Ga", 0.9981, 0.497, 0.998], ["Ga", 0.1666, 0.8327, 0.0009], ["Ga", 0.984, 0.9775, 0.0009], ["Ga", 0.1591, 0.3236, 0.9997], ["Ga", 0.327, 0.6678, 0.9984], ["Ga", 0.3298, 0.1613, 0.9995], ["Ga", 0.5007, 0.4991, 0.0052], ["Ga", 0.6667, 0.836, 0.9977], ["Ga", 0.507, 0.0043, 0.9993], ["Ga", 0.6667, 0.3535, 0.0003], ["Ga", 0.8411, 0.6814, 0.9999], ["Ga", 0.8324, 0.1729, 0.9986], ["N", 0.1629, 0.6634, 0.0116], ["N", 0.3375, 0.9993, 0.0116], ["N", 0.1583, 0.1545, 0.0109], ["N", 0.3301, 0.4982, 0.0104], ["N", 0.499, 0.8326, 0.0111], ["N", 0.4916, 0.3294, 0.0132], ["N", 0.6661, 0.6694, 0.0114], ["N", 0.8293, 0.0022, 0.0109], ["N", 0.6679, 0.1788, 0.0107], ["N", 0.8402, 0.5113, 0.0118], ["N", 0.0072, 0.8324, 0.0152], ["N", 0.999, 0.3332, 0.0119], ["Ga", 0.1653, 0.6658, 0.0479], ["Ga", 0.3341, 0.9996, 0.048], ["Ga", 0.1654, 0.1644, 0.0477], ["Ga", 0.3313, 0.5001, 0.0482], ["Ga", 0.4997, 0.8332, 0.0476], ["Ga", 0.4989, 0.3312, 0.0493], ["Ga", 0.6684, 0.669, 0.0486], ["Ga", 0.8327, 0.0009, 0.0478], ["Ga", 0.6669, 0.1683, 0.0476], ["Ga", 0.8358, 0.5024, 0.048], ["Ga", 0.0014, 0.8333, 0.05], ["Ga", 0.9992, 0.3335, 0.048], ["N", 0.0, 0.5, 0.0603], ["N", 0.1667, 0.8333, 0.0603], ["N", 0.0, 0.0, 0.0603], ["N", 0.1667, 0.3333, 0.0603], ["N", 0.3333, 0.6667, 0.0603], ["N", 0.3333, 0.1667, 0.0603], ["N", 0.5, 0.5, 0.0603], ["N", 0.6667, 0.8333, 0.0603], ["N", 0.5, 0.0, 0.0603], ["N", 0.6667, 0.3333, 0.0603], ["N", 0.8333, 0.6667, 0.0603], ["N", 0.8333, 0.1667, 0.0603], ["Ga", 0.0, 0.5, 0.0967], ["Ga", 0.1667, 0.8333, 0.0967], ["Ga", 0.0, 0.0, 0.0967], ["Ga", 0.1667, 0.3333, 0.0967], ["Ga", 0.3333, 0.6667, 0.0967], ["Ga", 0.3333, 0.1667, 0.0967], ["Ga", 0.5, 0.5, 0.0967], ["Ga", 0.6667, 0.8333, 0.0967], ["Ga", 0.5, 0.0, 0.0967], ["Ga", 0.6667, 0.3333, 0.0967], ["Ga", 0.8333, 0.6667, 0.0967], ["Ga", 0.8333, 0.1667, 0.0967], ["N", 0.1667, 0.6667, 0.1087], ["N", 0.3333, 1.0, 0.1087], ["N", 0.1667, 0.1667, 0.1087], ["N", 0.3333, 0.5, 0.1087], ["N", 0.5, 0.8333, 0.1087], ["N", 0.5, 0.3333, 0.1087], ["N", 0.6667, 0.6667, 0.1087], ["N", 0.8333, 1.0, 0.1087], ["N", 0.6667, 0.1667, 0.1087], ["N", 0.8333, 0.5, 0.1087], ["N", 0.0, 0.8333, 0.1087], ["N", 1.0, 0.3333, 0.1087], ["Ga", 0.1667, 0.6667, 0.1451], ["Ga", 0.3333, 1.0, 0.1451], ["Ga", 0.1667, 0.1667, 0.1451], ["Ga", 0.3333, 0.5, 0.1451], ["Ga", 0.5, 0.8333, 0.1451], ["Ga", 0.5, 0.3333, 0.1451], ["Ga", 0.6667, 0.6667, 0.1451], ["Ga", 0.8333, 1.0, 0.1451], ["Ga", 0.6667, 0.1667, 0.1451], ["Ga", 0.8333, 0.5, 0.1451], ["Ga", 0.0, 0.8333, 0.1451], ["Ga", 1.0, 0.3333, 0.1451], ["N", 0.0, 0.5, 0.157], ["N", 0.1667, 0.8333, 0.157], ["N", 0.0, 0.0, 0.157], ["N", 0.1667, 0.3333, 0.157], ["N", 0.3333, 0.6667, 0.157], ["N", 0.3333, 0.1667, 0.157], ["N", 0.5, 0.5, 0.157], ["N", 0.6667, 0.8333, 0.157], ["N", 0.5, 0.0, 0.157], ["N", 0.6667, 0.3333, 0.157], ["N", 0.8333, 0.6667, 0.157], ["N", 0.8333, 0.1667, 0.157], ["Ga", 0.0, 0.5, 0.1935], ["Ga", 0.1667, 0.8333, 0.1935], ["Ga", 0.0, 0.0, 0.1935], ["Ga", 0.1667, 0.3333, 0.1935], ["Ga", 0.3333, 0.6667, 0.1935], ["Ga", 0.3333, 0.1667, 0.1935], ["Ga", 0.5, 0.5, 0.1935], ["Ga", 0.6667, 0.8333, 0.1935], ["Ga", 0.5, 0.0, 0.1935], ["Ga", 0.6667, 0.3333, 0.1935], ["Ga", 0.8333, 0.6667, 0.1935], ["Ga", 0.8333, 0.1667, 0.1935], ["N", 0.1667, 0.6667, 0.2054], ["N", 0.3333, 1.0, 0.2054], ["N", 0.1667, 0.1667, 0.2054], ["N", 0.3333, 0.5, 0.2054], ["N", 0.5, 0.8333, 0.2054], ["N", 0.5, 0.3333, 0.2054], ["N", 0.6667, 0.6667, 0.2054], ["N", 0.8333, 1.0, 0.2054], ["N", 0.6667, 0.1667, 0.2054], ["N", 0.8333, 0.5, 0.2054], ["N", 0.0, 0.8333, 0.2054], ["N", 1.0, 0.3333, 0.2054], ["H", 0.3333, 1.0, 0.2244], ["H", 0.1667, 0.1667, 0.2244], ["H", 0.3333, 0.5, 0.2244], ["H", 0.5, 0.8333, 0.2244], ["H", 0.6667, 0.6667, 0.2244], ["H", 0.6667, 0.1667, 0.2244], ["H", 0.8333, 0.5, 0.2244], ["H", 0.0, 0.8333, 0.2244], ["H", 1.0, 0.3333, 0.2244], ["Ca", 0.3089, 0.307, 0.9417], ["Ca", 0.6986, 0.6019, 0.9414], ["O", 0.0389, 0.1897, 0.8039], ["O", 0.6567, 0.4943, 0.6006], ["O", 0.474, 0.5496, 0.9343], ["O", 0.0031, 0.1665, 0.5989], ["O", 0.9438, 0.2151, 0.8677], ["O", 0.7828, 0.6967, 0.646], ["Sc", 0.6922, 0.0247, 0.9401], ["O", 0.0874, 0.0703, 0.8641], ["Ca", 0.8399, 0.5311, 0.8938], ["Ca", 0.7457, 0.3424, 0.9445], ["O", 0.054, 0.3362, 0.758], ["Sc", 0.015, 0.3168, 0.9427], ["O", 0.0391, 0.1043, 0.7299], ["O", 0.3971, 0.0979, 0.6442], ["Sc", 0.571, 0.5792, 0.6335], ["O", 0.8976, 0.1299, 0.9195], ["O", 0.5104, 0.5009, 0.5577], ["O", 0.5171, 0.008, 0.9644], ["Sc", 0.96, 0.8375, 0.6278], ["Ca", 0.5482, 0.2296, 0.8893], ["O", 0.9394, 0.4134, 0.9128], ["O", 0.6118, 0.446, 0.6682], ["O", 0.6859, 0.0159, 0.6012], ["O", 0.1341, 0.4842, 0.6029], ["O", 0.7563, 0.3273, 0.8701], ["Sc", 0.1272, 0.725, 0.6803], ["O", 0.3773, 0.433, 0.647], ["O", 0.8841, 0.8254, 0.9745], ["O", 0.8334, 0.3416, 0.5981], ["Ca", 0.3279, 0.4942, 0.5853], ["O", 0.348, 0.8439, 0.6058], ["O", 0.1884, 0.8919, 0.7007], ["O", 0.2701, 0.8769, 0.9195], ["O", 0.9825, 0.4707, 0.9638], ["Sc", 0.1628, 0.1667, 0.5781], ["Ca", 0.3749, 0.516, 0.8957], ["O", 0.8358, 0.1626, 0.558], ["O", 0.0029, 0.9998, 0.5572], ["Sc", 0.9115, 0.389, 0.6852], ["Sc", 0.0007, 0.8279, 0.575], ["O", 0.5278, 0.1894, 0.5975], ["O", 0.1781, 0.1002, 0.916], ["O", 0.304, 0.6708, 0.9644], ["O", 0.1121, 0.5401, 0.67], ["Sc", 0.7805, 0.6188, 0.6811], ["O", 0.7936, 0.0813, 0.7529], ["O", 0.2761, 0.1824, 0.6827], ["Ca", 0.5447, 0.9108, 0.6379], ["O", 0.1567, 0.3237, 0.5581], ["O", 0.3349, 0.659, 0.5573], ["O", 0.6672, 0.4443, 0.9709], ["Ca", 0.1705, 0.669, 0.5796], ["O", 0.9255, 0.5862, 0.6922], ["Sc", 0.4151, 0.3812, 0.6805], ["Sc", 0.8362, 0.002, 0.5813], ["O", 0.0757, 0.4103, 0.8326], ["Sc", 0.4027, 0.8636, 0.8956], ["Ca", 0.2445, 0.1855, 0.6371], ["Ca", 0.1484, 0.3287, 0.7161], ["O", 0.7203, 0.014, 0.6662], ["O", 0.1711, 0.3646, 0.9161], ["Ca", 0.1901, 0.9708, 0.8846], ["O", 0.7845, 0.2768, 0.7135], ["O", 0.8442, 0.8335, 0.5967], ["O", 0.5476, 0.8582, 0.9178], ["Ca", 0.3411, 0.0071, 0.5791], ["Sc", 0.8297, 0.4976, 0.5789], ["O", 0.0755, 0.7722, 0.6471], ["Sc", 0.7628, 0.8604, 0.6638], ["Sc", 0.6697, 0.6647, 0.5781], ["O", 0.4033, 0.0139, 0.8755], ["O", 0.1629, 0.8485, 0.9665], ["Sc", 0.0856, 0.1838, 0.8945], ["O", 0.9289, 0.7037, 0.922], ["O", 0.8228, 0.182, 0.9641], ["Ca", 0.3353, 0.6029, 0.6675], ["Ca", 0.834, 0.2809, 0.8346], ["O", 0.9875, 0.4892, 0.5573], ["Sc", 0.9754, 0.1253, 0.7621], ["Ca", 0.0238, 0.9081, 0.9412], ["Ca", 0.062, 0.995, 0.6963], ["O", 0.6846, 0.834, 0.5574], ["O", 0.3541, 0.4851, 0.7004], ["Ca", 0.3842, 0.0473, 0.6851], ["O", 0.3301, 0.1754, 0.5564], ["O", 0.2966, 0.6632, 0.8873], ["Ca", 0.0038, 0.5271, 0.631], ["O", 0.8308, 0.3379, 0.6513], ["O", 0.8332, 0.6618, 0.5564], ["Sc", 0.8265, 0.2301, 0.8949], ["O", 0.1447, 0.973, 0.6043], ["O", 0.1627, 0.8375, 0.556], ["O", 0.5606, 0.7285, 0.6529], ["O", 0.6685, 0.3366, 0.5569], ["Ca", 0.8077, 0.087, 0.7087], ["O", 0.6485, 0.8392, 0.9633], ["O", 0.3392, 0.8333, 0.6626], ["O", 0.1434, 0.2982, 0.9662], ["Sc", 0.6724, 0.1678, 0.5793], ["Ca", 0.9093, 0.1765, 0.6455], ["Sc", 0.0517, 0.373, 0.795], ["Ca", 0.1152, 0.4681, 0.8724], ["Sc", 0.4722, 0.7179, 0.9452], ["O", 0.6472, 0.4245, 0.9139], ["Ca", 0.5054, 0.8306, 0.5793], ["O", 0.5169, 0.0119, 0.5568], ["O", 0.8154, 0.8053, 0.6945], ["Sc", 0.3432, 0.9907, 0.9507], ["Sc", 0.4976, 0.3307, 0.5787], ["Sc", 0.2705, 0.9012, 0.6333], ["Sc", 0.0932, 0.2219, 0.8416], ["Ca", 0.8145, 0.2876, 0.7537], ["O", 0.9783, 0.6678, 0.5986], ["O", 0.5305, 0.6618, 0.6023], ["O", 0.9872, 0.251, 0.6858], ["O", 0.343, 0.1576, 0.9653], ["Ca", 0.1088, 0.6602, 0.939], ["O", 0.6517, 0.1502, 0.917], ["O", 0.235, 0.3502, 0.8684], ["O", 0.8642, 0.3402, 0.7956], ["Ca", 0.6282, 0.2995, 0.6345], ["O", 0.9694, 0.9906, 0.6497], ["O", 0.326, 0.2958, 0.599], ["Sc", 0.999, 0.3345, 0.5805]]}, "definitions": "The barrier for holes is the channel's valence edge less the insulator's, and that for electrons is the insulator's conduction edge less the channel's. By our own rule, the glass's valence edge passes over one filled level for every 20 anions, which in oxides usually puts it 0.2 to 0.7 eV under the highest, and with nitrogen can put it further. Its conduction edge passes over up to as many empty levels that are spread over fewer than ten atoms.", "run_times": ["r²SCAN and HSE06 on the channel's crystal (4 atoms): 11 s on 16 vCPUs (Intel Xeon).", "melt, quench and vibrations of the glass with PET-MAD, 6 runs (108 atoms): 1,427 to 1,481 s each on 4 vCPUs (Intel Xeon).", "r²SCAN relaxation of the glass in the DFT code, 6 runs (108 atoms): 115 to 456 s each on 16 vCPUs (AMD EPYC).", "levels of the glass in the DFT code, once with HSE06 and twice with dielectric-dependent PBE0, 6 runs (108 atoms): 247 to 586 s each on 16 vCPUs (AMD EPYC, Intel Xeon).", "melt and quench of the insulator on the channel with PET-MAD, 10 runs (294 atoms): 735 to 2,307 s each on 16 vCPUs (AMD EPYC, Intel Xeon).", "r²SCAN relaxation of the stack in the DFT code, 10 runs (384 atoms): 409 to 1,208 s each on 16 vCPUs (AMD EPYC, Intel Xeon)."]}